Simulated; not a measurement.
{"formula": "MnNi5S", "space_group": "P4/mmm", "property": "altermagnetism and spin splitting", "method": {"name": "r²SCAN", "program": "dft", "known_error": "Its classing of a given order agreed with a second analysis for all 137 antiferromagnets in our tests, so it is as sure as the calculated order and structure."}, "notes": ["The remaining notes are on the crystal's structure and ground state.", "r²SCAN can give a metal moments that are too large, or that the real one lacks, and can choose the wrong order."], "structure": {"cell": {"a": 3.571, "c": 6.308}, "sites": [["Mn", "1a", 0, 0, 0], ["Ni", "1c", 0.5, 0.5, 0], ["Ni", "4i", 0, 0.5, 0.2882], ["S", "1d", 0.5, 0.5, 0.5]], "relaxed_in": "r²SCAN", "starting_structure": "a calculated one from the Alexandria database"}, "values": {"is_altermagnet": false, "largest_spin_moment_within_a_sphere_μB": 3.78}, "ground_state": {"method": "r²SCAN", "program": "dft", "energy_above_hull_meV_per_atom": 100, "magnetic_order": "antiferromagnetic"}, "notes_on_the_results": {"notes": ["In the calculated order, spins are parallel out to 5.65 Å, and opposed in all of the Mn–Mn pairs at 6.31 Å and in all of the Ni1–Ni1 pairs at 6.31 Å. That leaves out the Ni atoms with smaller moments. An element's sites are numbered as they come in the structure. The real crystal's pattern can be another.", "It isn't an altermagnet, since a translation takes one spin's atoms to the other's, which makes the two spins' bands the same at every k-point. None of the orders that were searched is one."]}}